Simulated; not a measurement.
{"material": "amorphous Al₀.₇Ti₀.₃O₁.₆₅ on 4H-SiC", "family": "amorphous insulators on GaN and silicon carbide", "design": {"channel": "4H-SiC", "host": "Al", "guest": "Ti", "share": 0.3, "nitrogen": 0}, "what": "one periodic stack of amorphous Al₀.₇Ti₀.₃O₁.₆₅ and 4H-SiC(0001), with two interfaces", "formula": "Al28Ti12C120H24O78Si120", "method": "Quenched from the melt with the learned potential PET-MAD, and partly relaxed in r²SCAN with the channel's inner planes held. The barriers use this stack's line-up, HSE06 edges for the channel, and dielectric-dependent PBE0 edges for the vibrating glass. The channel is two mirrored halves, whose backs are capped with hydrogen and face each other across a gap.", "check_against_measurements": {"summary": "Barriers for holes were compared with 18 photoemission values from three groups, mostly of simple oxides on GaN. A change of insulator within one group's values was 0.63 eV off, against 1.03 eV for predicting no change, but among the metal oxides alone it was hardly better than predicting no change. Barriers for electrons failed the same check (1.6 eV off, no better than no change), and oxynitrides, the interface's own dipole and the other properties are unchecked.", "properties": {"barrier for holes": {"bar": "missed, with an error in a change of 0.63 eV, where 0.5 was allowed and predicting no change gives 1.03", "least_change_taken_as_resolved": "0.65 eV"}}, "failed": {"barrier for electrons": "an error in a change of 1.63 eV, against a bar of 0.50 and 1.60 for predicting no change"}}, "known_limit": "Against 12 measured cases on GaN and SiC, ten of this method's conduction edges were within about 0.8 eV, as often high as low. MgO's was about 3 eV too low, and that of an oxide of Al and Ti 1.5 eV too high. So a change in the barrier for electrons between insulators was no better than predicting none.", "caveats": ["By our own rule, a cell is partly crystallised if its cations' strongest Bragg peak is over half a perfect crystal's. Glassy ones have 0.15 to 0.4 of it, and some lie between.", "The hybrid's gaps of these glasses can miss those of real films by about 2 eV either way. Silica's is 9.9 eV against a measured 8.9 (Afanas'ev and Stesmans, 2000), and MgO's barriers on GaN are 2.3 eV for holes and 0.1 for electrons, against a measured 1.2 and 2.8 (Supardan and colleagues, 2019)."], "why_null": "On GaN, this method put the conduction edge about 3 eV too low for MgO, and 1.5 eV too high for an oxide of Al and Ti, so it gives no barrier for electrons for insulators like those.", "against_photoemission": "This very pair wasn't compared. In the check's Al₂O₃ on 4H-SiC, the insulator's conduction edge over the channel's valence edge is 0.82 eV below one group's measured value, and the barrier for holes is 0.71 eV above one group's measured value. This design may miss by another amount.", "quench_ps": 13.8, "partly_crystallised": false, "strongest_bragg_peak_of_the_cations": 0.308, "barriers_ev": {"electrons": null, "holes": 3.181}, "r2scan_gap_at_one_k_point_ev": 1.385, "largest_force_left_ev_angstrom": 0.097, "structure_from_learned_potential": {"lattice_angstrom": [[9.228, 5.328, 0.0], [-9.228, 5.328, 0.0], [0.0, 0.0, 44.525]], "sites_fractional": [["Si", 0.0067, 0.5107, 0.6178], ["Si", 0.1688, 0.8389, 0.6159], ["Si", 0.0012, 0.0014, 0.6159], ["Si", 0.1691, 0.3375, 0.6149], ["Si", 0.3349, 0.6687, 0.6145], ["Si", 0.3389, 0.1708, 0.6154], ["Si", 0.5021, 0.5044, 0.6143], ["Si", 0.6653, 0.8359, 0.6154], ["Si", 0.4995, 0.0023, 0.6147], ["Si", 0.6692, 0.341, 0.6169], ["Si", 0.833, 0.6718, 0.6145], ["Si", 0.842, 0.1745, 0.6181], ["C", 0.1697, 0.6726, 0.6017], ["C", 0.3341, 0.0031, 0.6008], ["C", 0.1692, 0.1696, 0.602], ["C", 0.3351, 0.5026, 0.6007], ["C", 0.5008, 0.8365, 0.6009], ["C", 0.5026, 0.3381, 0.601], ["C", 0.6667, 0.6708, 0.6005], ["C", 0.834, 0.0035, 0.6025], ["C", 0.6705, 0.1713, 0.6035], ["C", 0.8379, 0.5053, 0.6025], ["C", 0.0019, 0.8358, 0.6012], ["C", 0.0036, 0.3413, 0.6022], ["Si", 0.1667, 0.6674, 0.5592], ["Si", 0.3331, 0.0002, 0.5588], ["Si", 0.1671, 0.1671, 0.5593], ["Si", 0.3334, 0.5001, 0.5586], ["Si", 0.5002, 0.8338, 0.5587], ["Si", 0.5004, 0.334, 0.5589], ["Si", 0.6665, 0.6674, 0.5585], ["Si", 0.8332, 0.0008, 0.5596], ["Si", 0.6677, 0.1677, 0.56], ["Si", 0.8345, 0.5007, 0.5595], ["Si", 0.0004, 0.8337, 0.559], ["Si", 0.0002, 0.335, 0.5595], ["C", 0.1667, 0.5, 0.5449], ["C", 0.3333, 0.8333, 0.5449], ["C", 0.1667, 1.0, 0.5449], ["C", 0.3333, 0.3333, 0.5449], ["C", 0.5, 0.6667, 0.5449], ["C", 0.5, 0.1667, 0.5449], ["C", 0.6667, 0.5, 0.5449], ["C", 0.8333, 0.8333, 0.5449], ["C", 0.6667, 1.0, 0.5449], ["C", 0.8333, 0.3333, 0.5449], ["C", 0.0, 0.6667, 0.5449], ["C", 0.0, 0.1667, 0.5449], ["Si", 0.1667, 0.5, 0.5024], ["Si", 0.3333, 0.8333, 0.5024], ["Si", 0.1667, 1.0, 0.5024], ["Si", 0.3333, 0.3333, 0.5024], ["Si", 0.5, 0.6667, 0.5024], ["Si", 0.5, 0.1667, 0.5024], ["Si", 0.6667, 0.5, 0.5024], ["Si", 0.8333, 0.8333, 0.5024], ["Si", 0.6667, 1.0, 0.5024], ["Si", 0.8333, 0.3333, 0.5024], ["Si", 0.0, 0.6667, 0.5024], ["Si", 0.0, 0.1667, 0.5024], ["C", 0.1667, 0.6667, 0.4882], ["C", 0.3333, 0.0, 0.4882], ["C", 0.1667, 0.1667, 0.4882], ["C", 0.3333, 0.5, 0.4882], ["C", 0.5, 0.8333, 0.4882], ["C", 0.5, 0.3333, 0.4882], ["C", 0.6667, 0.6667, 0.4882], ["C", 0.8333, 0.0, 0.4882], ["C", 0.6667, 0.1667, 0.4882], ["C", 0.8333, 0.5, 0.4882], ["C", 0.0, 0.8333, 0.4882], ["C", 0.0, 0.3333, 0.4882], ["Si", 0.1667, 0.6667, 0.4458], ["Si", 0.3333, 0.0, 0.4458], ["Si", 0.1667, 0.1667, 0.4458], ["Si", 0.3333, 0.5, 0.4458], ["Si", 0.5, 0.8333, 0.4458], ["Si", 0.5, 0.3333, 0.4458], ["Si", 0.6667, 0.6667, 0.4458], ["Si", 0.8333, 0.0, 0.4458], ["Si", 0.6667, 0.1667, 0.4458], ["Si", 0.8333, 0.5, 0.4458], ["Si", 0.0, 0.8333, 0.4458], ["Si", 0.0, 0.3333, 0.4458], ["C", 1.0, 0.5, 0.4318], ["C", 0.1667, 0.8333, 0.4318], ["C", 0.0, 0.0, 0.4318], ["C", 0.1667, 0.3333, 0.4318], ["C", 0.3333, 0.6667, 0.4318], ["C", 0.3333, 0.1667, 0.4318], ["C", 0.5, 0.5, 0.4318], ["C", 0.6667, 0.8333, 0.4318], ["C", 0.5, 1.0, 0.4318], ["C", 0.6667, 0.3333, 0.4318], ["C", 0.8333, 0.6667, 0.4318], ["C", 0.8333, 0.1667, 0.4318], ["Si", 1.0, 0.5, 0.3893], ["Si", 0.1667, 0.8333, 0.3893], ["Si", 0.0, 0.0, 0.3893], ["Si", 0.1667, 0.3333, 0.3893], ["Si", 0.3333, 0.6667, 0.3893], ["Si", 0.3333, 0.1667, 0.3893], ["Si", 0.5, 0.5, 0.3893], ["Si", 0.6667, 0.8333, 0.3893], ["Si", 0.5, 1.0, 0.3893], ["Si", 0.6667, 0.3333, 0.3893], ["Si", 0.8333, 0.6667, 0.3893], ["Si", 0.8333, 0.1667, 0.3893], ["C", 0.1667, 0.6667, 0.3751], ["C", 0.3333, 0.0, 0.3751], ["C", 0.1667, 0.1667, 0.3751], ["C", 0.3333, 0.5, 0.3751], ["C", 0.5, 0.8333, 0.3751], ["C", 0.5, 0.3333, 0.3751], ["C", 0.6667, 0.6667, 0.3751], ["C", 0.8333, 0.0, 0.3751], ["C", 0.6667, 0.1667, 0.3751], ["C", 0.8333, 0.5, 0.3751], ["C", 0.0, 0.8333, 0.3751], ["C", 0.0, 0.3333, 0.3751], ["H", 0.1667, 0.6667, 0.3511], ["H", 0.3333, 0.0, 0.3511], ["H", 0.1667, 0.1667, 0.3511], ["H", 0.3333, 0.5, 0.3511], ["H", 0.5, 0.8333, 0.3511], ["H", 0.5, 0.3333, 0.3511], ["H", 0.6667, 0.6667, 0.3511], ["H", 0.8333, 0.0, 0.3511], ["H", 0.6667, 0.1667, 0.3511], ["H", 0.8333, 0.5, 0.3511], ["H", 0.0, 0.8333, 0.3511], ["H", 0.0, 0.3333, 0.3511], ["Si", 0.9953, 0.5012, 0.0003], ["Si", 0.1667, 0.8377, 0.0008], ["Si", 0.9955, 0.9955, 0.998], ["Si", 0.1659, 0.3434, 0.9982], ["Si", 0.3342, 0.6708, 0.0005], ["Si", 0.3349, 0.1704, 0.9997], ["Si", 0.5001, 0.5035, 0.0016], ["Si", 0.6626, 0.8387, 0.9992], ["Si", 0.4969, 0.0018, 0.0006], ["Si", 0.6668, 0.3398, 0.9996], ["Si", 0.8351, 0.6697, 0.0003], ["Si", 0.8372, 0.17, 0.9996], ["C", 0.165, 0.6686, 0.0134], ["C", 0.3323, 0.004, 0.0147], ["C", 0.1649, 0.1707, 0.0111], ["C", 0.3326, 0.5032, 0.0144], ["C", 0.4979, 0.8367, 0.0151], ["C", 0.4993, 0.3351, 0.0146], ["C", 0.6677, 0.672, 0.0134], ["C", 0.8329, 0.0016, 0.0135], ["C", 0.6676, 0.1703, 0.0125], ["C", 0.8314, 0.5022, 0.0149], ["C", 0.0004, 0.835, 0.015], ["C", 0.0001, 0.3373, 0.0144], ["Si", 0.1662, 0.667, 0.0563], ["Si", 0.333, 0.0007, 0.0568], ["Si", 0.1661, 0.1674, 0.0553], ["Si", 0.3327, 0.5002, 0.0566], ["Si", 0.4998, 0.8339, 0.0568], ["Si", 0.4999, 0.3333, 0.0567], ["Si", 0.6672, 0.6681, 0.0562], ["Si", 0.8333, 0.0001, 0.056], ["Si", 0.6672, 0.1674, 0.0559], ["Si", 0.833, 0.5002, 0.0568], ["Si", 1.0, 0.8337, 0.0567], ["Si", 0.0002, 0.3339, 0.0565], ["C", 0.1667, 0.5, 0.0706], ["C", 0.3333, 0.8333, 0.0706], ["C", 0.1667, 1.0, 0.0706], ["C", 0.3333, 0.3333, 0.0706], ["C", 0.5, 0.6667, 0.0706], ["C", 0.5, 0.1667, 0.0706], ["C", 0.6667, 0.5, 0.0706], ["C", 0.8333, 0.8333, 0.0706], ["C", 0.6667, 1.0, 0.0706], ["C", 0.8333, 0.3333, 0.0706], ["C", 0.0, 0.6667, 0.0706], ["C", 0.0, 0.1667, 0.0706], ["Si", 0.1667, 0.5, 0.1131], ["Si", 0.3333, 0.8333, 0.1131], ["Si", 0.1667, 1.0, 0.1131], ["Si", 0.3333, 0.3333, 0.1131], ["Si", 0.5, 0.6667, 0.1131], ["Si", 0.5, 0.1667, 0.1131], ["Si", 0.6667, 0.5, 0.1131], ["Si", 0.8333, 0.8333, 0.1131], ["Si", 0.6667, 1.0, 0.1131], ["Si", 0.8333, 0.3333, 0.1131], ["Si", 0.0, 0.6667, 0.1131], ["Si", 0.0, 0.1667, 0.1131], ["C", 0.1667, 0.6667, 0.1273], ["C", 0.3333, 0.0, 0.1273], ["C", 0.1667, 0.1667, 0.1273], ["C", 0.3333, 0.5, 0.1273], ["C", 0.5, 0.8333, 0.1273], ["C", 0.5, 0.3333, 0.1273], ["C", 0.6667, 0.6667, 0.1273], ["C", 0.8333, 0.0, 0.1273], ["C", 0.6667, 0.1667, 0.1273], ["C", 0.8333, 0.5, 0.1273], ["C", 0.0, 0.8333, 0.1273], ["C", 0.0, 0.3333, 0.1273], ["Si", 0.1667, 0.6667, 0.1697], ["Si", 0.3333, 0.0, 0.1697], ["Si", 0.1667, 0.1667, 0.1697], ["Si", 0.3333, 0.5, 0.1697], ["Si", 0.5, 0.8333, 0.1697], ["Si", 0.5, 0.3333, 0.1697], ["Si", 0.6667, 0.6667, 0.1697], ["Si", 0.8333, 0.0, 0.1697], ["Si", 0.6667, 0.1667, 0.1697], ["Si", 0.8333, 0.5, 0.1697], ["Si", 0.0, 0.8333, 0.1697], ["Si", 0.0, 0.3333, 0.1697], ["C", 1.0, 0.5, 0.1837], ["C", 0.1667, 0.8333, 0.1837], ["C", 0.0, 0.0, 0.1837], ["C", 0.1667, 0.3333, 0.1837], ["C", 0.3333, 0.6667, 0.1837], ["C", 0.3333, 0.1667, 0.1837], ["C", 0.5, 0.5, 0.1837], ["C", 0.6667, 0.8333, 0.1837], ["C", 0.5, 1.0, 0.1837], ["C", 0.6667, 0.3333, 0.1837], ["C", 0.8333, 0.6667, 0.1837], ["C", 0.8333, 0.1667, 0.1837], ["Si", 1.0, 0.5, 0.2262], ["Si", 0.1667, 0.8333, 0.2262], ["Si", 0.0, 0.0, 0.2262], ["Si", 0.1667, 0.3333, 0.2262], ["Si", 0.3333, 0.6667, 0.2262], ["Si", 0.3333, 0.1667, 0.2262], ["Si", 0.5, 0.5, 0.2262], ["Si", 0.6667, 0.8333, 0.2262], ["Si", 0.5, 1.0, 0.2262], ["Si", 0.6667, 0.3333, 0.2262], ["Si", 0.8333, 0.6667, 0.2262], ["Si", 0.8333, 0.1667, 0.2262], ["C", 0.1667, 0.6667, 0.2404], ["C", 0.3333, 0.0, 0.2404], ["C", 0.1667, 0.1667, 0.2404], ["C", 0.3333, 0.5, 0.2404], ["C", 0.5, 0.8333, 0.2404], ["C", 0.5, 0.3333, 0.2404], ["C", 0.6667, 0.6667, 0.2404], ["C", 0.8333, 0.0, 0.2404], ["C", 0.6667, 0.1667, 0.2404], ["C", 0.8333, 0.5, 0.2404], ["C", 0.0, 0.8333, 0.2404], ["C", 0.0, 0.3333, 0.2404], ["H", 0.1667, 0.6667, 0.2644], ["H", 0.3333, 0.0, 0.2644], ["H", 0.1667, 0.1667, 0.2644], ["H", 0.3333, 0.5, 0.2644], ["H", 0.5, 0.8333, 0.2644], ["H", 0.5, 0.3333, 0.2644], ["H", 0.6667, 0.6667, 0.2644], ["H", 0.8333, 0.0, 0.2644], ["H", 0.6667, 0.1667, 0.2644], ["H", 0.8333, 0.5, 0.2644], ["H", 0.0, 0.8333, 0.2644], ["H", 0.0, 0.3333, 0.2644], ["O", 0.1624, 0.3735, 0.9613], ["Al", 0.3103, 0.0025, 0.94], ["O", 0.8314, 0.8353, 0.7016], ["O", 0.0478, 0.1604, 0.7019], ["O", 0.5005, 0.5084, 0.6519], ["O", 0.4145, 0.7947, 0.7467], ["O", 0.6579, 0.7807, 0.856], ["O", 0.6418, 0.8499, 0.9634], ["O", 0.6637, 0.8893, 0.7661], ["O", 0.4474, 0.392, 0.8548], ["O", 0.151, 0.4967, 0.9039], ["O", 0.5708, 0.1595, 0.7984], ["Ti", 0.4727, 0.3604, 0.9365], ["Al", 0.0021, 0.8239, 0.943], ["Ti", 0.5028, 0.2907, 0.8764], ["O", 0.9733, 0.5589, 0.8596], ["O", 0.6225, 0.4082, 0.909], ["O", 0.0476, 0.1884, 0.9132], ["Al", 0.8083, 0.5915, 0.7268], ["Al", 0.5602, 0.127, 0.8353], ["O", 0.4189, 0.7619, 0.8101], ["Al", 0.6862, 0.1814, 0.7041], ["O", 0.6655, 0.3592, 0.6527], ["Ti", 0.2695, 0.3653, 0.8422], ["O", 0.1705, 0.8541, 0.9634], ["O", 0.8641, 0.3539, 0.9157], ["Al", 0.8183, 0.4544, 0.8375], ["Al", 0.9902, 0.3421, 0.8034], ["Al", 0.0229, 0.2935, 0.6805], ["O", 0.8465, 0.0809, 0.8535], ["Ti", 0.8244, 0.8731, 0.7716], ["O", 0.8465, 0.379, 0.8041], ["Al", 0.3063, 0.6109, 0.7267], ["O", 0.544, 0.9704, 0.8554], ["O", 0.4373, 0.7243, 0.9105], ["O", 0.9636, 0.018, 0.7533], ["O", 0.6622, 0.528, 0.7012], ["O", 0.9755, 0.4884, 0.9635], ["O", 0.3401, 0.6607, 0.6514], ["Ti", 0.4777, 0.8311, 0.6779], ["O", 0.8852, 0.8989, 0.8123], ["O", 0.1742, 0.8476, 0.6533], ["O", 0.4041, 0.0974, 0.8572], ["O", 0.3807, 0.3527, 0.6955], ["Al", 0.1555, 0.1205, 0.8982], ["O", 0.6681, 0.3023, 0.8539], ["O", 0.9644, 0.684, 0.7036], ["O", 0.0268, 0.3515, 0.7629], ["O", 0.5206, 0.1828, 0.6962], ["O", 0.2141, 0.7685, 0.8707], ["Al", 0.6923, 0.9574, 0.8709], ["Al", 0.3802, 0.9353, 0.875], ["O", 0.3418, 0.5677, 0.8555], ["Al", 0.4758, 0.7245, 0.7768], ["O", 0.0956, 0.4125, 0.8366], ["O", 0.6604, 0.1553, 0.7452], ["Al", 0.979, 0.0741, 0.8341], ["Al", 0.3881, 0.3942, 0.7689], ["O", 0.3624, 0.1693, 0.6518], ["O", 0.8845, 0.3075, 0.7047], ["O", 0.0009, 0.9949, 0.6515], ["Ti", 0.1106, 0.6871, 0.6849], ["Al", 0.973, 0.4346, 0.7342], ["O", 0.3063, 0.3666, 0.8046], ["Al", 0.6751, 0.5673, 0.7903], ["Al", 0.5772, 0.9615, 0.7423], ["O", 0.3523, 0.17, 0.9619], ["Al", 0.6776, 0.2907, 0.7723], ["Al", 0.8041, 0.7597, 0.8412], ["O", 0.0282, 0.5398, 0.6551], ["Al", 0.5295, 0.3442, 0.6779], ["Ti", 0.5386, 0.8904, 0.9345], ["O", 0.4933, 0.4947, 0.9653], ["O", 0.3822, 0.4433, 0.9159], ["Ti", 0.99, 0.2925, 0.9341], ["O", 0.3211, 0.8415, 0.6942], ["O", 0.1289, 0.6047, 0.7255], ["O", 0.2397, 0.2478, 0.7504], ["O", 0.7914, 0.6848, 0.7607], ["O", 0.1964, 0.445, 0.702], ["O", 0.8623, 0.1794, 0.9631], ["Al", 0.3407, 0.4857, 0.6751], ["O", 0.6668, 0.3626, 0.9628], ["O", 0.1445, 0.1651, 0.8571], ["Ti", 0.6978, 0.6965, 0.6779], ["O", 0.9516, 0.8242, 0.8641], ["O", 0.6422, 0.8198, 0.6528], ["O", 0.4072, 0.9634, 0.9131], ["O", 0.1362, 0.957, 0.915], ["O", 0.1947, 0.031, 0.6999], ["O", 0.6216, 0.9855, 0.7031], ["Ti", 0.1625, 0.5635, 0.8662], ["Al", 0.2307, 0.2077, 0.7109], ["O", 0.3394, 0.6744, 0.964], ["O", 0.5626, 0.3996, 0.7734], ["O", 0.8542, 0.6698, 0.9639], ["O", 0.9575, 0.671, 0.9158], ["O", 0.459, 0.6632, 0.6982], ["O", 0.4756, 0.9938, 0.9641], ["O", 0.8175, 0.4484, 0.747], ["O", 0.3852, 0.5509, 0.7566], ["O", 0.5808, 0.6544, 0.8014], ["O", 0.9858, 0.9635, 0.9625], ["Al", 0.0294, 0.7317, 0.8797], ["O", 0.0113, 0.1849, 0.8019], ["Ti", 0.836, 0.4802, 0.9356], ["Al", 0.4958, 0.6951, 0.8342], ["Al", 0.0055, 0.9801, 0.6895], ["O", 0.3518, 0.2052, 0.9057], ["O", 0.8147, 0.6834, 0.6508], ["O", 0.6824, 0.9821, 0.909], ["Ti", 0.3193, 0.5593, 0.9299], ["Al", 0.0636, 0.2024, 0.763], ["O", 0.4787, 0.9825, 0.6515], ["Al", 0.3408, 0.0199, 0.6768], ["O", 0.8724, 0.1935, 0.6541], ["O", 0.7682, 0.5863, 0.8247], ["O", 0.1777, 0.3512, 0.6519]]}, "structure_after_r2scan": {"lattice_angstrom": [[9.228, 5.328, 0.0], [-9.228, 5.328, 0.0], [0.0, 0.0, 44.525]], "sites_fractional": [["Si", 0.0052, 0.5058, 0.6174], ["Si", 0.1673, 0.8338, 0.6157], ["Si", 0.0001, 0.997, 0.6159], ["Si", 0.1682, 0.3329, 0.6148], ["Si", 0.3335, 0.6645, 0.6143], ["Si", 0.3385, 0.1656, 0.6156], ["Si", 0.5004, 0.4995, 0.6143], ["Si", 0.6644, 0.8311, 0.6154], ["Si", 0.4986, 0.9972, 0.6148], ["Si", 0.6681, 0.3363, 0.6168], ["Si", 0.8315, 0.6672, 0.6143], ["Si", 0.8411, 0.17, 0.618], ["C", 0.1685, 0.6684, 0.6016], ["C", 0.3333, 0.9986, 0.6009], ["C", 0.1686, 0.1654, 0.6023], ["C", 0.3339, 0.4987, 0.6007], ["C", 0.5002, 0.8324, 0.6009], ["C", 0.5014, 0.3338, 0.6011], ["C", 0.6655, 0.6665, 0.6006], ["C", 0.8332, 0.9996, 0.6026], ["C", 0.6695, 0.1671, 0.6037], ["C", 0.8365, 0.5012, 0.6025], ["C", 0.0006, 0.8318, 0.6013], ["C", 0.0028, 0.3372, 0.6022], ["Si", 0.1665, 0.6668, 0.5591], ["Si", 0.3329, 0.9995, 0.5588], ["Si", 0.1671, 0.1663, 0.5594], ["Si", 0.3333, 0.4995, 0.5586], ["Si", 0.5002, 0.8332, 0.5587], ["Si", 0.5, 0.3333, 0.559], ["Si", 0.6663, 0.6667, 0.5586], ["Si", 0.8329, 0.9999, 0.5596], ["Si", 0.6675, 0.1667, 0.56], ["Si", 0.8343, 0.5, 0.5595], ["Si", 0.0002, 0.8329, 0.559], ["Si", 0.0001, 0.3343, 0.5595], ["C", 0.1667, 0.5, 0.5449], ["C", 0.3333, 0.8333, 0.5449], ["C", 0.1667, 1.0, 0.5449], ["C", 0.3333, 0.3333, 0.5449], ["C", 0.5, 0.6667, 0.5449], ["C", 0.5, 0.1667, 0.5449], ["C", 0.6667, 0.5, 0.5449], ["C", 0.8333, 0.8333, 0.5449], ["C", 0.6667, 1.0, 0.5449], ["C", 0.8333, 0.3333, 0.5449], ["C", 0.0, 0.6667, 0.5449], ["C", 0.0, 0.1667, 0.5449], ["Si", 0.1667, 0.5, 0.5024], ["Si", 0.3333, 0.8333, 0.5024], ["Si", 0.1667, 1.0, 0.5024], ["Si", 0.3333, 0.3333, 0.5024], ["Si", 0.5, 0.6667, 0.5024], ["Si", 0.5, 0.1667, 0.5024], ["Si", 0.6667, 0.5, 0.5024], ["Si", 0.8333, 0.8333, 0.5024], ["Si", 0.6667, 1.0, 0.5024], ["Si", 0.8333, 0.3333, 0.5024], ["Si", 0.0, 0.6667, 0.5024], ["Si", 0.0, 0.1667, 0.5024], ["C", 0.1667, 0.6667, 0.4882], ["C", 0.3333, 0.0, 0.4882], ["C", 0.1667, 0.1667, 0.4882], ["C", 0.3333, 0.5, 0.4882], ["C", 0.5, 0.8333, 0.4882], ["C", 0.5, 0.3333, 0.4882], ["C", 0.6667, 0.6667, 0.4882], ["C", 0.8333, 0.0, 0.4882], ["C", 0.6667, 0.1667, 0.4882], ["C", 0.8333, 0.5, 0.4882], ["C", 0.0, 0.8333, 0.4882], ["C", 0.0, 0.3333, 0.4882], ["Si", 0.1667, 0.6667, 0.4458], ["Si", 0.3333, 0.0, 0.4458], ["Si", 0.1667, 0.1667, 0.4458], ["Si", 0.3333, 0.5, 0.4458], ["Si", 0.5, 0.8333, 0.4458], ["Si", 0.5, 0.3333, 0.4458], ["Si", 0.6667, 0.6667, 0.4458], ["Si", 0.8333, 0.0, 0.4458], ["Si", 0.6667, 0.1667, 0.4458], ["Si", 0.8333, 0.5, 0.4458], ["Si", 0.0, 0.8333, 0.4458], ["Si", 0.0, 0.3333, 0.4458], ["C", 1.0, 0.5, 0.4318], ["C", 0.1667, 0.8333, 0.4318], ["C", 0.0, 0.0, 0.4318], ["C", 0.1667, 0.3333, 0.4318], ["C", 0.3333, 0.6667, 0.4318], ["C", 0.3333, 0.1667, 0.4318], ["C", 0.5, 0.5, 0.4318], ["C", 0.6667, 0.8333, 0.4318], ["C", 0.5, 1.0, 0.4318], ["C", 0.6667, 0.3333, 0.4318], ["C", 0.8333, 0.6667, 0.4318], ["C", 0.8333, 0.1667, 0.4318], ["Si", 1.0, 0.5, 0.3893], ["Si", 0.1667, 0.8333, 0.3893], ["Si", 0.0, 0.0, 0.3893], ["Si", 0.1667, 0.3333, 0.3893], ["Si", 0.3333, 0.6667, 0.3893], ["Si", 0.3333, 0.1667, 0.3893], ["Si", 0.5, 0.5, 0.3893], ["Si", 0.6667, 0.8333, 0.3893], ["Si", 0.5, 1.0, 0.3893], ["Si", 0.6667, 0.3333, 0.3893], ["Si", 0.8333, 0.6667, 0.3893], ["Si", 0.8333, 0.1667, 0.3893], ["C", 0.1667, 0.6667, 0.3751], ["C", 0.3333, 0.0, 0.3751], ["C", 0.1667, 0.1667, 0.3751], ["C", 0.3333, 0.5, 0.3751], ["C", 0.5, 0.8333, 0.3751], ["C", 0.5, 0.3333, 0.3751], ["C", 0.6667, 0.6667, 0.3751], ["C", 0.8333, 0.0, 0.3751], ["C", 0.6667, 0.1667, 0.3751], ["C", 0.8333, 0.5, 0.3751], ["C", 0.0, 0.8333, 0.3751], ["C", 0.0, 0.3333, 0.3751], ["H", 0.1667, 0.6667, 0.3511], ["H", 0.3333, 0.0, 0.3511], ["H", 0.1667, 0.1667, 0.3511], ["H", 0.3333, 0.5, 0.3511], ["H", 0.5, 0.8333, 0.3511], ["H", 0.5, 0.3333, 0.3511], ["H", 0.6667, 0.6667, 0.3511], ["H", 0.8333, 0.0, 0.3511], ["H", 0.6667, 0.1667, 0.3511], ["H", 0.8333, 0.5, 0.3511], ["H", 0.0, 0.8333, 0.3511], ["H", 0.0, 0.3333, 0.3511], ["Si", 0.995, 0.4974, 0.0007], ["Si", 0.166, 0.8338, 0.0011], ["Si", 0.9945, 0.9912, 0.9978], ["Si", 0.1647, 0.3384, 0.9987], ["Si", 0.3337, 0.6676, 0.0004], ["Si", 0.3335, 0.1657, 0.9999], ["Si", 0.4971, 0.4998, 0.0006], ["Si", 0.6624, 0.8347, 0.9997], ["Si", 0.4966, 0.9983, 0.0002], ["Si", 0.6656, 0.3365, 0.9996], ["Si", 0.8345, 0.6659, 0.0002], ["Si", 0.8369, 0.1662, 0.9994], ["C", 0.1648, 0.6655, 0.0133], ["C", 0.3322, 0.0005, 0.0146], ["C", 0.164, 0.1665, 0.011], ["C", 0.3318, 0.5002, 0.0142], ["C", 0.4976, 0.8339, 0.0149], ["C", 0.498, 0.3329, 0.014], ["C", 0.6659, 0.6672, 0.0129], ["C", 0.8325, 0.9984, 0.0134], ["C", 0.6671, 0.1674, 0.0121], ["C", 0.8308, 0.499, 0.0149], ["C", 0.9997, 0.8316, 0.0149], ["C", 0.9993, 0.3336, 0.0145], ["Si", 0.1662, 0.6663, 0.0563], ["Si", 0.333, 0.0001, 0.0568], ["Si", 0.1658, 0.1665, 0.0554], ["Si", 0.3328, 0.4998, 0.0565], ["Si", 0.4996, 0.8335, 0.0567], ["Si", 0.4996, 0.3331, 0.0565], ["Si", 0.6667, 0.6669, 0.056], ["Si", 0.8333, 0.9995, 0.056], ["Si", 0.667, 0.1668, 0.0558], ["Si", 0.8328, 0.4997, 0.0568], ["Si", 0.9998, 0.833, 0.0567], ["Si", 1.0, 0.3332, 0.0565], ["C", 0.1667, 0.5, 0.0706], ["C", 0.3333, 0.8333, 0.0706], ["C", 0.1667, 1.0, 0.0706], ["C", 0.3333, 0.3333, 0.0706], ["C", 0.5, 0.6667, 0.0706], ["C", 0.5, 0.1667, 0.0706], ["C", 0.6667, 0.5, 0.0706], ["C", 0.8333, 0.8333, 0.0706], ["C", 0.6667, 1.0, 0.0706], ["C", 0.8333, 0.3333, 0.0706], ["C", 0.0, 0.6667, 0.0706], ["C", 0.0, 0.1667, 0.0706], ["Si", 0.1667, 0.5, 0.1131], ["Si", 0.3333, 0.8333, 0.1131], ["Si", 0.1667, 1.0, 0.1131], ["Si", 0.3333, 0.3333, 0.1131], ["Si", 0.5, 0.6667, 0.1131], ["Si", 0.5, 0.1667, 0.1131], ["Si", 0.6667, 0.5, 0.1131], ["Si", 0.8333, 0.8333, 0.1131], ["Si", 0.6667, 1.0, 0.1131], ["Si", 0.8333, 0.3333, 0.1131], ["Si", 0.0, 0.6667, 0.1131], ["Si", 0.0, 0.1667, 0.1131], ["C", 0.1667, 0.6667, 0.1273], ["C", 0.3333, 0.0, 0.1273], ["C", 0.1667, 0.1667, 0.1273], ["C", 0.3333, 0.5, 0.1273], ["C", 0.5, 0.8333, 0.1273], ["C", 0.5, 0.3333, 0.1273], ["C", 0.6667, 0.6667, 0.1273], ["C", 0.8333, 0.0, 0.1273], ["C", 0.6667, 0.1667, 0.1273], ["C", 0.8333, 0.5, 0.1273], ["C", 0.0, 0.8333, 0.1273], ["C", 0.0, 0.3333, 0.1273], ["Si", 0.1667, 0.6667, 0.1697], ["Si", 0.3333, 0.0, 0.1697], ["Si", 0.1667, 0.1667, 0.1697], ["Si", 0.3333, 0.5, 0.1697], ["Si", 0.5, 0.8333, 0.1697], ["Si", 0.5, 0.3333, 0.1697], ["Si", 0.6667, 0.6667, 0.1697], ["Si", 0.8333, 0.0, 0.1697], ["Si", 0.6667, 0.1667, 0.1697], ["Si", 0.8333, 0.5, 0.1697], ["Si", 0.0, 0.8333, 0.1697], ["Si", 0.0, 0.3333, 0.1697], ["C", 1.0, 0.5, 0.1837], ["C", 0.1667, 0.8333, 0.1837], ["C", 0.0, 0.0, 0.1837], ["C", 0.1667, 0.3333, 0.1837], ["C", 0.3333, 0.6667, 0.1837], ["C", 0.3333, 0.1667, 0.1837], ["C", 0.5, 0.5, 0.1837], ["C", 0.6667, 0.8333, 0.1837], ["C", 0.5, 1.0, 0.1837], ["C", 0.6667, 0.3333, 0.1837], ["C", 0.8333, 0.6667, 0.1837], ["C", 0.8333, 0.1667, 0.1837], ["Si", 1.0, 0.5, 0.2262], ["Si", 0.1667, 0.8333, 0.2262], ["Si", 0.0, 0.0, 0.2262], ["Si", 0.1667, 0.3333, 0.2262], ["Si", 0.3333, 0.6667, 0.2262], ["Si", 0.3333, 0.1667, 0.2262], ["Si", 0.5, 0.5, 0.2262], ["Si", 0.6667, 0.8333, 0.2262], ["Si", 0.5, 1.0, 0.2262], ["Si", 0.6667, 0.3333, 0.2262], ["Si", 0.8333, 0.6667, 0.2262], ["Si", 0.8333, 0.1667, 0.2262], ["C", 0.1667, 0.6667, 0.2404], ["C", 0.3333, 0.0, 0.2404], ["C", 0.1667, 0.1667, 0.2404], ["C", 0.3333, 0.5, 0.2404], ["C", 0.5, 0.8333, 0.2404], ["C", 0.5, 0.3333, 0.2404], ["C", 0.6667, 0.6667, 0.2404], ["C", 0.8333, 0.0, 0.2404], ["C", 0.6667, 0.1667, 0.2404], ["C", 0.8333, 0.5, 0.2404], ["C", 0.0, 0.8333, 0.2404], ["C", 0.0, 0.3333, 0.2404], ["H", 0.1667, 0.6667, 0.2644], ["H", 0.3333, 0.0, 0.2644], ["H", 0.1667, 0.1667, 0.2644], ["H", 0.3333, 0.5, 0.2644], ["H", 0.5, 0.8333, 0.2644], ["H", 0.5, 0.3333, 0.2644], ["H", 0.6667, 0.6667, 0.2644], ["H", 0.8333, 0.0, 0.2644], ["H", 0.6667, 0.1667, 0.2644], ["H", 0.8333, 0.5, 0.2644], ["H", 0.0, 0.8333, 0.2644], ["H", 0.0, 0.3333, 0.2644], ["O", 0.1631, 0.3661, 0.9616], ["Al", 0.3121, 0.9908, 0.9399], ["O", 0.8275, 0.8212, 0.7014], ["O", 0.0453, 0.1438, 0.702], ["O", 0.4977, 0.5012, 0.652], ["O", 0.4115, 0.7736, 0.7471], ["O", 0.6529, 0.754, 0.8566], ["O", 0.642, 0.84, 0.9637], ["O", 0.6597, 0.8663, 0.7664], ["O", 0.4437, 0.3651, 0.8545], ["O", 0.1541, 0.4792, 0.9057], ["O", 0.5692, 0.1346, 0.7989], ["Ti", 0.4723, 0.3437, 0.9366], ["Al", 0.002, 0.816, 0.9433], ["Ti", 0.5021, 0.2667, 0.8766], ["O", 0.9692, 0.5334, 0.8607], ["O", 0.619, 0.3906, 0.908], ["O", 0.0515, 0.1784, 0.9134], ["Al", 0.806, 0.5714, 0.7271], ["Al", 0.5571, 0.1001, 0.8358], ["O", 0.4108, 0.7318, 0.8102], ["Al", 0.686, 0.1629, 0.7049], ["O", 0.6643, 0.3516, 0.6526], ["Ti", 0.2663, 0.3413, 0.8426], ["O", 0.1695, 0.847, 0.9636], ["O", 0.8668, 0.3461, 0.9159], ["Al", 0.8153, 0.4295, 0.8383], ["Al", 0.9871, 0.3167, 0.8046], ["Al", 0.0209, 0.277, 0.6807], ["O", 0.8427, 0.0507, 0.8545], ["Ti", 0.8211, 0.8505, 0.772], ["O", 0.844, 0.3545, 0.8048], ["Al", 0.3045, 0.592, 0.7269], ["O", 0.539, 0.9421, 0.8557], ["O", 0.4436, 0.6956, 0.9116], ["O", 0.9603, 0.9965, 0.7539], ["O", 0.6605, 0.5132, 0.7015], ["O", 0.9758, 0.482, 0.9638], ["O", 0.3367, 0.6547, 0.6513], ["Ti", 0.4743, 0.8165, 0.6773], ["O", 0.8802, 0.8739, 0.8125], ["O", 0.1737, 0.8393, 0.6533], ["O", 0.4017, 0.0716, 0.8574], ["O", 0.3798, 0.3358, 0.6956], ["Al", 0.1568, 0.1064, 0.8991], ["O", 0.6657, 0.2755, 0.8545], ["O", 0.9634, 0.669, 0.7045], ["O", 0.0242, 0.3292, 0.764], ["O", 0.5233, 0.1684, 0.6964], ["O", 0.21, 0.7431, 0.8703], ["Al", 0.687, 0.9304, 0.8719], ["Al", 0.3756, 0.9093, 0.8751], ["O", 0.3382, 0.5418, 0.856], ["Al", 0.4737, 0.7019, 0.777], ["O", 0.0903, 0.3853, 0.8382], ["O", 0.6591, 0.1346, 0.7457], ["Al", 0.9763, 0.0471, 0.8351], ["Al", 0.3859, 0.3727, 0.769], ["O", 0.3641, 0.1598, 0.652], ["O", 0.8838, 0.2892, 0.7056], ["O", 0.9991, 0.9867, 0.6516], ["Ti", 0.1095, 0.675, 0.6849], ["Al", 0.9733, 0.4158, 0.735], ["O", 0.3023, 0.3466, 0.8047], ["Al", 0.6727, 0.544, 0.7906], ["Al", 0.5739, 0.9405, 0.7426], ["O", 0.3521, 0.1618, 0.962], ["Al", 0.6759, 0.2678, 0.773], ["Al", 0.7986, 0.7341, 0.8413], ["O", 0.0266, 0.5322, 0.655], ["Al", 0.5288, 0.3263, 0.6784], ["Ti", 0.5298, 0.8673, 0.9355], ["O", 0.4808, 0.4877, 0.9635], ["O", 0.3677, 0.4059, 0.9151], ["Ti", 0.9931, 0.2841, 0.934], ["O", 0.3181, 0.8284, 0.6946], ["O", 0.1277, 0.5861, 0.7256], ["O", 0.2368, 0.2264, 0.7507], ["O", 0.7866, 0.6623, 0.7608], ["O", 0.1957, 0.4259, 0.7027], ["O", 0.8642, 0.1744, 0.9629], ["Al", 0.3391, 0.4683, 0.6756], ["O", 0.6638, 0.3589, 0.9626], ["O", 0.143, 0.1417, 0.8578], ["Ti", 0.6936, 0.6815, 0.6779], ["O", 0.9495, 0.7995, 0.8632], ["O", 0.6397, 0.8099, 0.6528], ["O", 0.3926, 0.9281, 0.9134], ["O", 0.1325, 0.9427, 0.915], ["O", 0.1922, 0.0154, 0.6996], ["O", 0.619, 0.9673, 0.7035], ["Ti", 0.1589, 0.5376, 0.8676], ["Al", 0.2281, 0.1914, 0.711], ["O", 0.3416, 0.67, 0.9635], ["O", 0.5589, 0.3756, 0.7738], ["O", 0.8538, 0.6631, 0.9637], ["O", 0.9571, 0.658, 0.916], ["O", 0.4542, 0.6468, 0.6979], ["O", 0.4747, 0.9867, 0.9635], ["O", 0.8163, 0.4285, 0.7474], ["O", 0.3856, 0.5303, 0.7564], ["O", 0.579, 0.6313, 0.8019], ["O", 0.9842, 0.9563, 0.9624], ["Al", 0.0263, 0.7081, 0.8795], ["O", 0.0089, 0.1602, 0.803], ["Ti", 0.839, 0.4722, 0.9364], ["Al", 0.4912, 0.6699, 0.8346], ["Al", 0.0022, 0.9646, 0.6893], ["O", 0.3566, 0.1768, 0.9067], ["O", 0.8125, 0.6739, 0.6509], ["O", 0.6716, 0.9612, 0.9095], ["Ti", 0.3269, 0.5369, 0.9324], ["Al", 0.0615, 0.18, 0.764], ["O", 0.4755, 0.9711, 0.6517], ["Al", 0.337, 0.0042, 0.6761], ["O", 0.8715, 0.1857, 0.654], ["O", 0.7638, 0.5599, 0.8251], ["O", 0.1765, 0.3426, 0.652]]}, "definitions": "The barrier for holes is the channel's valence edge less the insulator's, and that for electrons is the insulator's conduction edge less the channel's. By our own rule, the glass's valence edge passes over one filled level for every 20 anions, which in oxides usually puts it 0.2 to 0.7 eV under the highest, and with nitrogen can put it further. Its conduction edge passes over up to as many empty levels that are spread over fewer than ten atoms.", "run_times": ["r²SCAN and HSE06 on the channel's crystal (8 atoms): 8 s on 16 vCPUs (Intel Xeon).", "melt, quench and vibrations of the glass with PET-MAD, 6 runs (114 atoms): 2,612 to 3,048 s each on 4 vCPUs (AMD EPYC).", "r²SCAN relaxation of the glass in the DFT code, 6 runs (114 atoms): 104 to 600 s each on 16 vCPUs (AMD EPYC, Intel Xeon).", "levels of the glass in the DFT code, once with HSE06 and twice with dielectric-dependent PBE0, 6 runs (114 atoms): 201 to 953 s each on 16 vCPUs (AMD EPYC).", "melt and quench of the insulator on the channel with PET-MAD, 10 runs (286 atoms): 925 to 2,164 s each on 16 vCPUs (AMD EPYC, Intel Xeon).", "r²SCAN relaxation of the stack in the DFT code, 10 runs (382 atoms): 219 to 510 s each on 16 vCPUs (Intel Xeon)."]}